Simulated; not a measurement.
{"formula": "Li2TlPdBr6", "space_group": "P-1", "property": "magnetic ground state among collinear orders", "method": {"name": "r²SCAN+rVV10", "program": "dft", "known_error": "On insulators without a U in our tests, it told rightly whether a magnet has a net moment or is an antiferromagnet in 124 of 135, missed measured ordered moments by 0.4 μB on average, and gave an order to 9 of 22 that really have none."}, "notes": ["The moments are spins alone, and a site's is that within a sphere whose radius is about 0.4 of its atom's shortest bond.", "A label such as Br3 counts that element's sites, in the structure's order.", "The values with spin–orbit coupling rest on a further run, with no atom moved and the spins started along c. All the others leave it out.", "The ground state's two gaps alone don't show whether spin–orbit coupling has inverted the bands.", "Without a U, the gap in r²SCAN+rVV10 of a compound with moments on an open d shell can be several times too narrow."], "caution": "Some of these results are doubtful; see the notes after them.", "structure": {"cell": {"a": 6.516, "b": 6.577, "c": 8.234, "alpha": 90.23, "beta": 68.28, "gamma": 62.37}, "sites": [["Li", "2i", 0.3507, 0.8353, 0.4942], ["Tl", "1a", 0, 0, 0], ["Pd", "1g", 0, 0.5, 0.5], ["Br", "2i", 0.1351, 0.7461, 0.3081], ["Br", "2i", 0.194, 0.553, 0.6953], ["Br", "2i", 0.4517, 0.1095, 0.2901]], "relaxed_in": "r²SCAN+rVV10", "starting_structure": "a calculated one from the Alexandria database"}, "values": {"magnetic_order": "antiferromagnetic", "kind_of_order_is_decided_in_this_method": true, "net_moment_μB_per_formula_unit": 0.0, "site_moments_μB": {"Pd": [0.48, -0.48], "Br3": [0.13, -0.13]}, "with_spin_orbit": {"sizes_of_spin_moments_μB": {"Pd": 0.48}}, "without_it_on_the_same_k_points": {"sizes_of_spin_moments_μB": {"Pd": 0.48}}, "list_of_orders": [{"order": "the ground state's order (spins opposed in all of the Pd–Pd pairs at 6.52 Å, all at 6.58 Å and none at 8.23 Å)", "energy_meV_per_magnetic_atom": -8.6}, {"order": "spins opposed in none of the Pd–Pd pairs at 6.52 Å, all at 6.58 Å and none at 8.23 Å", "energy_meV_per_magnetic_atom": -7.0}, {"order": "spins opposed in none of the Pd–Pd pairs at 6.52 Å, none at 6.58 Å and all at 8.23 Å", "energy_meV_per_magnetic_atom": -6.9}, {"order": "spins opposed in all of the Pd–Pd pairs at 6.52 Å, none at 6.58 Å and all at 8.23 Å", "energy_meV_per_magnetic_atom": -5.9}, {"order": "parallel spins", "energy_meV_per_magnetic_atom": 0}]}, "ground_state": {"method": "r²SCAN+rVV10", "program": "dft", "energy_above_hull_meV_per_atom": 61}, "notes_on_the_results": {"notes": ["By their coarse meshes of k-points, the list's energies can be several meV off.", "Spins are opposed in all of the Pd–Pd pairs at 6.52 Å and in all at 6.58 Å. The spins form alternating (110) layers, 5.4 Å apart.", "This is the lowest state found from nine collinear starts. The list's distances and energies, per Pd, are from rougher runs with fewer k-points, on the structure relaxed from parallel spins. With the two compared states relaxed and with the full k-points, this state lies 8.9 meV per Pd below parallel spins. The list leaves out further states, from −3.5 up. In the list, the state at 0 is a metal."]}}